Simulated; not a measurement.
{"material": "amorphous B₃₉H₃₅N₂₆ at 1.960 g/cm³", "nominal_atomic_percent": {"B": 39.0, "H": 35.0, "N": 26.0}, "how_its_cells_were_made": "Learned potentials (NEPs) cooled 6 melts of about 133 atoms (starting temperature 3400 to 3900 K) at 7.4 to 31 K/ps, at the stated density. Of several coolings of each, the amorphous one of lowest energy was annealed by the learned potential PET-MAD. The amorphous ones were 6 from NEP89. VASP, in r²SCAN+rVV10 without spin, then relaxed each glass's atoms at 0 K. Springs hindered gas molecules from forming while it was hot. The density is an input. So fast a quench leaves far more dangling bonds than a real film has, and the composition may really crystallise or unmix.", "cell": "Number 5 of 6. One cell's values scatter about the glass's.", "atoms_in_the_cell": {"B": 52, "H": 46, "N": 34}, "structure": {"method": "A learned potential's quench, last relaxed in r²SCAN+rVV10 by our DFT code.", "cubic_cell_side_angstrom": 9.722, "positions_angstrom": {"B": [[3.78, 3.99, 7.53], [4.09, 3.74, 2.21], [6.99, 9.02, 4.76], [3.38, 7.55, 5.24], [4.35, 2.29, 1.38], [3.77, 5.09, 5.31], [9.34, 8.18, 5.17], [4.99, 5.44, 8.9], [7.31, 6.91, 6.04], [5.32, 0.8, 6.13], [1.44, 4.82, 5.31], [1.48, 4.29, 0.8], [7.53, 1.15, 3.09], [9.17, 5.42, 6.52], [1.22, 9.13, 8.59], [1.66, 9.28, 5.31], [9.29, 6.39, 1.18], [5.41, 9.52, 9.58], [1.25, 3.87, 2.45], [5.53, 5.61, 7.25], [7.09, 2.15, 5.04], [1.73, 7.88, 3.36], [1.69, 1.37, 0.95], [5.28, 8.08, 6.29], [3.37, 3.64, 0.34], [3.97, 0.56, 8.88], [9.16, 5.28, 9.21], [0.54, 1.68, 7.44], [9.18, 3.2, 5.69], [3.23, 1.77, 0.16], [1.8, 2.08, 2.69], [9.13, 0.86, 5.29], [7.04, 3.92, 9.2], [3.21, 1.02, 1.79], [2.73, 4.69, 1.88], [3.66, 2.22, 2.97], [7.27, 1.49, 8.48], [1.02, 7.06, 0.49], [6.84, 6.48, 0.34], [2.7, 3.62, 3.28], [8.91, 7.33, 8.59], [7.55, 4.78, 4.83], [1.76, 2.73, 9.55], [7.27, 6.88, 2.93], [5.89, 9.03, 2.58], [8.83, 2.99, 0.64], [3.99, 9.17, 2.06], [9.57, 7.99, 1.81], [3.34, 9.26, 7.11], [5.55, 7.64, 0.21], [0.68, 2.8, 1.21], [1.12, 6.8, 7.75]], "H": [[5.45, 2.92, 6.02], [5.81, 4.67, 0.96], [7.09, 2.26, 2.93], [2.21, 0.16, 6.24], [7.94, 8.79, 6.53], [8.17, 8.13, 8.1], [1.17, 3.58, 7.7], [9.36, 6.36, 3.3], [7.88, 2.43, 1.08], [6.92, 0.95, 0.73], [2.11, 6.14, 7.96], [6.48, 4.85, 7.22], [6.67, 6.65, 1.83], [6.34, 0.58, 2.69], [2.92, 5.85, 1.99], [5.82, 5.76, 4.11], [8.43, 1.7, 8.72], [3.41, 8.14, 2.35], [8.77, 8.69, 1.25], [0.69, 9.62, 2.83], [3.78, 6.5, 0.67], [3.66, 1.66, 7.05], [2.79, 3.22, 5.33], [5.69, 8.38, 8.84], [3.72, 6.99, 8.84], [1.2, 7.43, 6.72], [8.36, 0.75, 2.34], [1.21, 1.55, 3.58], [6.49, 4.77, 3.01], [3.0, 8.31, 8.93], [7.22, 0.89, 7.41], [4.23, 1.81, 3.93], [7.52, 9.42, 9.64], [1.77, 6.72, 3.11], [5.5, 2.04, 1.2], [4.71, 9.37, 3.2], [0.13, 7.17, 4.87], [5.49, 2.71, 8.63], [5.03, 4.37, 2.56], [3.51, 6.29, 3.65], [9.17, 0.02, 7.89], [1.54, 5.99, 5.2], [0.41, 4.42, 3.11], [2.09, 7.28, 0.92], [3.11, 3.08, 7.16], [1.07, 0.39, 0.67]], "N": [[6.82, 0.44, 9.57], [5.82, 2.06, 5.64], [8.48, 4.01, 9.4], [7.9, 3.39, 5.01], [6.49, 2.76, 8.65], [4.19, 0.79, 7.13], [7.77, 0.85, 4.6], [6.73, 5.45, 3.74], [0.81, 8.64, 2.66], [2.67, 4.09, 4.8], [6.21, 5.06, 0.11], [0.31, 4.35, 5.99], [2.39, 8.35, 4.57], [1.19, 2.68, 8.16], [9.46, 6.04, 7.78], [3.99, 4.31, 8.88], [9.58, 1.92, 6.13], [8.07, 5.74, 5.72], [8.75, 6.69, 2.56], [8.28, 6.54, 0.04], [0.62, 5.51, 0.41], [6.03, 6.91, 6.56], [0.24, 9.43, 5.17], [0.41, 0.32, 7.94], [3.84, 8.04, 6.52], [4.39, 4.83, 6.52], [7.97, 8.21, 5.69], [5.8, 9.28, 5.65], [3.89, 6.35, 4.59], [4.35, 6.72, 9.58], [2.73, 9.19, 8.5], [6.74, 8.21, 3.46], [0.66, 7.79, 8.91], [5.27, 8.79, 1.22]]}}, "density": {"method": "It's an input.", "g_per_cm3": 1.96}, "pressure": {"method": "The static pressure at that density, in r²SCAN+rVV10 by our DFT code.", "known_error": "It was within 1.5 GPa of VASP's in 19 films. It depends on the quench, and isn't a prediction of a deposited film's stress.", "gpa": 3.7}, "thermal_conductivity": {"method": "Calculated by the harmonic theory of Allen and Feldman, in r²SCAN+rVV10 without spin, by our plane-wave PAW DFT code. That relaxed the cell's atoms again at its volume, to 0.003 eV/Å, and found its force constants by perturbation theory, at 500 eV and the k-point (¼, ¼, ¼). They were interpolated to 4×4×4 wavevectors, with the long-ranged forces of the Born charges. A mode's diffusivity sums its couplings to the others by the heat flux, and we gave that sum's delta function a Gaussian's standard deviation of 2.2 meV, which is four spacings of the lower half of the modes. The modes have Bose–Einstein statistics, and the structure is frozen at every temperature. Anharmonicity, the long free paths of sound waves, any electrons' heat and a film's interfaces are left out.", "known_error": "It failed its check, and can read far too low. For 17 films of silicon nitride, silicon and carbon at room temperature, it gave a median 0.7 of the measured value, and 0.4 to 1.0 for eight in ten. It told them apart no better than one constant does. Hydrogenated silicon came out at a third of the measured value, and a bulk diamond-like carbon at under a tenth. Three carbon films read 0.8 to 1.5 at room temperature, and 0.4 to 0.9 at 100 K.", "cautions": ["Some of these results are doubtful; see the notes after them."], "at_300_k_w_per_m_k": 1.12, "along_x_y_and_z_at_300_k_w_per_m_k": [1.08, 1.29, 0.985], "by_temperature_w_per_m_k": {"100 K": 0.395, "150 K": 0.627, "200 K": 0.824, "250 K": 0.987, "300 K": 1.12, "400 K": 1.32, "500 K": 1.45, "600 K": 1.54}, "notes_on_the_results": {"cautions": ["In this cell, halving or doubling the Gaussian changes the value at 100 K by 14%."]}}, "dielectric_response": {"method": "Perturbation theory in r²SCAN+rVV10 by our DFT code, on a shifted 2×2×2 mesh, with the ions' part from the harmonic modes at Γ. One soft mode can dominate that part in a cell.", "known_error": "These weren't checked against measurements, and defect levels in a quenched cell's gap can inflate them. In 16 cells the electronic constant was a median 7% above that of a method in VASP, and the static one 11%.", "electronic_dielectric_constant": 4.11, "static_dielectric_constant": 6.03, "mean_born_charges_e": {"B": 1.29, "H": -0.09, "N": -1.85}}, "run_times": ["r²SCAN+rVV10 relaxation, perturbation theory with a field and Allen–Feldman sums in our DFT code (132 atoms): 613 s on 16 vCPUs (AMD EPYC)."]}